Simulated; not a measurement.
{"formula": "CeCoIn5", "space_group": "P4/mmm", "property": "the elastic constants, and the bulk, shear and Young's moduli", "method": {"name": "small strains, starting from the crystal as relaxed in RPBE", "program": "our DFT code", "run_in": "RPBE", "as_run": ["Our DFT code strained the relaxed crystal, in RPBE."], "in_general": "The cell is strained slightly along each independent direction, its atoms are relaxed, and the elastic constants are read from the stresses, in the ground state's own method and magnetic order. The moduli are Hill's means for a dense polycrystal at 0 K. They say how a perfect crystal gives at first, and nothing of when it yields or breaks. Our DFT code, VASP or ABINIT gives the forces and stresses, and our own scripts fit the constants to them. Outside our DFT code they also relax the atoms, and they correct VASP's stress for its cutoff."}, "notes": ["Our DFT code strained the relaxed crystal, in RPBE."], "values": {"bulk_modulus_in_GPa": 58, "shear_modulus_in_GPa": 36, "Young's_modulus_in_GPa": 89}, "structure": {"cell": {"a": 4.698, "c": 7.648}, "sites": [["Ce", "1a", 0, 0, 0], ["Co", "1b", 0, 0, 0.5], ["In", "1c", 0.5, 0.5, 0], ["In", "4i", 0, 0.5, 0.3087]], "relaxed_in": "RPBE", "starting_structure": "a measured one from the Crystallography Open Database"}, "notes_on_the_results": {"notes": ["Elastic constants in GPa (atoms relaxed under strains of about 2%, x along a and y in the plane of a and b): C₁₁ = 107, C₁₂ = 30.8, C₁₃ = 34.5, C₃₃ = 108, C₄₄ = 32.4, C₆₆ = 41.3.", "A polycrystal, by Hill's mean: bulk modulus 58.0 GPa, shear modulus 35.9 GPa, Young's modulus 89.3 GPa, Poisson's ratio 0.24."]}, "run_times": {"this_calculation": ["Our DFT code, RPBE relaxation in a fixed cell for the elastic constants, 5 runs (7 atoms, 2,025 k-points, spin-polarised): from 1.9 min (3 steps) to 7.5 min (4 steps) on 16 vCPUs, summing to 24 min."]}}